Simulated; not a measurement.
{"formula": "Sc2CoPtGa4", "space_group": "Amm2", "property": "Bader charges", "method": {"name": "r²SCAN, with Bader's analysis of the density", "program": "our DFT code", "known_error": "In our tests on over 100 crystals, our DFT code's and VASP's mean charges of an element differed by 0.01 e in the median, and by about 0.3 e at most, in perchlorates, where our DFT code's match a calculation with all the electrons."}, "notes": ["Sites are numbered by element in the order of the structure's list, and are given only where an element's atoms differ by 0.05 e or more.", "A Bader charge is not an oxidation state: in a salt it's usually smaller, and in an alloy it also counts how the atoms share the space.", "Our own script averages the atoms' charges, and gives any maximum of the density on a bond between two like atoms of a non-metal or metalloid to those atoms.", "Electrons between the atoms, as in an electride, count as an atom's unless the density has a maximum there.", "The values leave out spin–orbit coupling.", "The remaining notes are on the crystal's structure and ground state.", "r²SCAN puts the magnetic metals Cr, Fe and Co too low in energy beside many of their compounds, so one that has been made can seem unstable, most of all where that element is among its competing phases."], "caution": "The crystal's structure or ground state is in some doubt; see the notes after the results.", "values": {"mean_charges_e": {"Sc": 1.59, "Co": -0.85, "Pt": -1.74, "Ga": -0.15}, "charges_of_unlike_sites_e": {"Sc1": 1.56, "Sc2": 1.62, "Ga1": -0.22, "Ga2": -0.07}, "mean_basin_volumes_Å3": {"Sc": 11.3, "Co": 16.2, "Pt": 23.8, "Ga": 16.7}}, "structure": {"cell": {"a": 6.539, "b": 4.117, "c": 9.606}, "sites": [["Sc", "2a", 0, 0, 0], ["Sc", "2b", 0.5, 0, 0.1549], ["Co", "2a", 0, 0, 0.2765], ["Pt", "2b", 0.5, 0, 0.8685], ["Ga", "4c", 0.191, 0, 0.7073], ["Ga", "4c", 0.2879, 0, 0.4367]], "relaxed_in": "r²SCAN", "starting_structure": "a calculated one from the Open Quantum Materials Database"}, "ground_state": {"method": "r²SCAN", "program": "our DFT code", "energy_above_hull_meV_per_atom": 43, "magnetic_order": "antiferromagnetic"}, "notes_on_the_results": {"notes": ["The remaining notes are on the crystal's structure and ground state.", "Only some starts reach its moments, and DFT often gives such a metal moments that the real one lacks, so this one's may not be real."]}, "run_times": {"this_property": ["Our DFT code, r²SCAN single point with Bader charges (16 atoms, 400 k-points, spin-polarised): 71 s on 16 vCPUs (AMD EPYC)."]}}